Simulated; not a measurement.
{"formula": "Y6CoZn5", "space_group": "Immm", "property": "magnetic ground state among collinear orders", "method": {"name": "r²SCAN", "program": "dft", "known_error": "On metals of V to Ni other than oxides and halides in our tests, it told rightly whether a magnet has a net moment or is an antiferromagnet in 82 of 96, made strong magnets' net moments 14% too large on average, and gave moments to 13 of 22 that have no magnetic order. Its competing phases and elements may have used any of our builds. Put on one zero, their energies agreed within 0.13 meV per atom in nine of ten, but about one magnetic run in fifty ended in another state."}, "notes": ["The moments are spins alone, and a site's is that within a sphere whose radius is about 0.4 of its atom's shortest bond.", "A label such as Y1 counts that element's sites, in the structure's order.", "The polarisation is averaged over about 0.1 eV.", "Moments that are too large can reverse the polarisation's sign, as they do in iron.", "r²SCAN puts the magnetic metals Cr, Fe and Co too low in energy beside many of their compounds, so one that has been made can seem unstable, most of all where that element is among its competing phases.", "In our tests r²SCAN made most magnetic metals' net moments too large, a few by over half. A weak moment can be several times too large, and even a large one may not be real."], "caution": "Some of these results are doubtful; see the notes after them.", "structure": {"cell": {"a": 4.998, "b": 7.089, "c": 14.979}, "sites": [["Y", "4g", 0, 0.2415, 0], ["Y", "8l", 0, 0.2546, 0.337], ["Co", "2b", 0, 0.5, 0.5], ["Zn", "2c", 0.5, 0.5, 0], ["Zn", "4i", 0, 0, 0.1691], ["Zn", "4j", 0.5, 0, 0.3331]], "relaxed_in": "r²SCAN", "starting_structure": "a calculated one from the Alexandria database"}, "values": {"magnetic_order": "ferrimagnetic", "kind_of_order_is_decided_in_this_method": true, "net_moment_μB_per_formula_unit": 0.05, "magnetisation_T": 0.002, "site_moments_μB": {"Y1": 0.11, "Y2": 0.1, "Co": -1.61, "Zn1": 0.04}, "spin_polarisation_at_fermi_level_percent": 4, "list_of_orders": [{"order": "parallel spins on Co", "energy_meV_per_magnetic_atom": 0}, {"order": "spins opposed in none of the Co–Co pairs at 5.00 Å, half at 7.09 Å and 1/4 at 8.65 Å", "energy_meV_per_magnetic_atom": 7.1}, {"order": "spins opposed in none of the Co–Co pairs at 5.00 Å, all at 7.09 Å and half at 8.65 Å", "energy_meV_per_magnetic_atom": 18.3}, {"order": "spins opposed in none of the Co–Co pairs at 5.00 Å, none at 7.09 Å and all at 8.65 Å", "energy_meV_per_magnetic_atom": 40}, {"order": "spins opposed in all of the Co–Co pairs at 5.00 Å, all at 7.09 Å and half at 8.65 Å", "energy_meV_per_magnetic_atom": 40}]}, "ground_state": {"method": "r²SCAN", "program": "dft", "energy_above_hull_meV_per_atom": 1}, "notes_on_the_results": {"notes": ["By their coarse meshes of k-points, the list's energies can be several meV off.", "The sites' moments are largely cancelled by an opposed spin that is spread over the other atoms and between them.", "This is the lowest state found from seven collinear starts. The list's distances and energies, per Co, are from rougher runs with fewer k-points, on the structure relaxed from parallel spins. With the two compared states relaxed and with the full k-points, the best other state of short period whose large spins aren't parallel (spins opposed in none of the pairs at 5.00 Å, all at 7.09 Å and half at 8.65 Å) lies 11.1 meV per Co higher. An order that turns over less often, as with two layers up and two down, or unevenly, as with one spin in four, lies closer to parallel spins, at +4.7 meV per Co with the full k-points, but isn't counted as the best other state. The list leaves out further states, from +66 up."]}}